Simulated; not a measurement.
{"formula": "Mn3Ga", "space_group": "P6_3/mmc", "property": "dilute substitutional solute", "of": {"solute": "Hf"}, "method": {"name": "r²SCAN supercell, relaxed in a fixed cell and corrected for its strain", "program": "dft", "known_error": "In pure non-magnetic metals, plain r²SCAN missed 22 measured heats of solution by 0.13 eV on average and up to 0.5, 32 changes of volume by 0.6 Å³ and up to 3.8, with transition metals' the worst, and 18 bindings with a vacancy by 0.07 eV and up to 0.2, and all three heats at saturation were 0.3 to 0.7 eV too high; no compound was checked; no magnet was checked in this functional."}, "notes": ["One atom of Hf took the place of one of Mn or Ga in a ferrimagnetic supercell of 48 atoms that repeats every 9.3 Å, and the atoms were relaxed in the fixed cell. Each of three unlike sites was calculated.", "The remaining notes are on the crystal's structure and ground state.", "A real form can lie above another if it is made at high pressure or temperature. DFT can also misrank two forms, as r²SCAN puts rutile above anatase, and hcp Co above bcc.", "r²SCAN can give a metal moments that are too large, or that the real one lacks, and can choose the wrong order.", "r²SCAN's large moments on Mn made several metals' volumes over 5% too large in our tests."], "caution": "The crystal's structure or ground state is in some doubt; see the notes after the results.", "values": {"replaces": "Mn", "heat_of_solution_from_its_element_eV": 0.1, "chemical_potential_of_the_replaced_atom_for_that_heat_from_its_element_eV": -0.08, "heat_of_solution_at_saturation_eV": 0.78, "change_of_volume_Å3_per_solute_atom": 8.4, "solute_moment_μB": -0.6}, "structure": {"cell": {"a": 5.526, "c": 4.393}, "sites": [["Mn", "6h", 0.8334, 0.6668, 0.25], ["Ga", "2c", "1/3", "2/3", 0.25]], "relaxed_in": "r²SCAN", "starting_structure": "a calculated one from the Materials Project"}, "ground_state": {"method": "r²SCAN", "program": "dft", "energy_above_hull_meV_per_atom": 19, "magnetic_order": "ferrimagnetic"}, "notes_on_the_results": {"notes": ["Its heat of solution on Mn is 0.10 eV, counted from hcp Hf (space group P6_3/mmc). That is for the growth of the host that favours the solute most, with a chemical potential, counted from the element at 0 K, of −0.08 eV for Mn, in equilibrium with solid Mn₂Ga (structure by analogy). The heat would be 0.20 eV on Mn and 0.71 eV on Ga, in the growth that favours each. So those differences needn't be site preferences. The Hf prefers the site of Mn to that of Ga by 0.86 eV where the host is grown poorest in Mn, and the site of Mn to that of Ga by 0.52 eV where it is poorest in Ga. At saturation the heat on Mn is 0.78 eV, with chemical potentials, counted from the elements at 0 K, of −0.60 eV for Hf and 0.00 eV for Mn, in equilibrium with elemental Mn and solid HfGa (structure by analogy). That heat depends on how stable solid HfGa really is, for which only a predicted structure was used. The higher the heat at saturation, the less dissolves.", "With the Hf on Mn, relaxing moves the nearest atoms: 8 Mn by 0.05 Å outwards on average; 4 Ga by 0.03 Å outwards. The Hf ends 0.12 Å off the site, and as nearest neighbours has 8 Mn at 2.69 to 2.85 Å and 4 Ga at 2.87 Å. By the cell's stress and the host's bulk modulus, each atom of Hf would swell the crystal by 8.4 Å³, or 58% of a mean atom's volume. For the fixed cell's strain, 0.02 eV has been taken off its energy there. The Hf has a moment of 0.55 μB, against the host's. It changes the crystal's net moment by +0.93 μB.", "On Mn the Hf would change the volume by +7.6 Å³, has a moment of 0.13 μB along the host's, and has 4 Ga at 2.75 to 2.81 Å and 8 Mn at 2.78 to 2.89 Å. On Ga it would change the volume by +6.7 Å³, has a moment of 0.52 μB against the host's, and has 12 Mn at 2.64 to 3.01 Å.", "No site between the atoms was calculated. Each cell was relaxed again after the Hf had been pushed 0.3 Å off its place, so that no symmetry could hold it. That gained no more than 0.02 eV. A lower form may still have been missed. Zero-point motion and the entropy of vibrations are left out.", "The remaining notes are on the crystal's structure and ground state.", "The crystal lies 19 meV per atom above another structure of this formula, one from the Materials Project in space group I4/mmm.", "A non-collinear magnetic order, of which none was calculated, is likely to be lower.", "In its magnetic order, a distortion strains the crystal by up to 2.4% and shifts atoms by up to 0.09 Å, which is averaged out in the structure that is given."]}, "run_times": {"this_property": ["Choice of a supercell: 2 s on 16 vCPUs (AMD EPYC).", "r²SCAN single point (8 atoms, 1,152 k-points, spin-polarised): 47 s on 4 vCPUs (AMD EPYC 9R45).", "r²SCAN single point, 5 runs (spin-polarised): from 21 s (8 atoms, 1,152 k-points) to 9.3 min (48 atoms, 192 k-points) on 16 vCPUs (AMD EPYC), summing to 19 min.", "r²SCAN relaxation in a fixed cell, 9 runs (48 atoms, 3×3×3 k-mesh, spin-polarised): from 79 s (5 steps) to 4.0 min (6 steps) on 16 vCPUs (AMD EPYC), summing to 21 min.", "Together these used 11 vCPU-hours.", "Its runs, timed or not, include those on the perfect crystal, but not any shared ones behind its elements' energies and its competing phases."]}}